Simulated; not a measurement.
{"formula": "MgNbOsAl", "space_group": "F-43m", "property": "Mössbauer parameters", "of": {"nucleus": "189Os"}, "method": {"name": "r²SCAN", "program": "dft", "known_error": "In our tests its isomer shifts missed 5 measured ones by 0.18 mm/s on average, of a range of 5.3."}, "notes": ["The parameters are for atoms at rest. They are calculated with harder PAW data than usual. Velocities are for the γ ray of 36.2 keV.", "The isomer shift is against a source of ¹⁸⁹Ir, from the density at the nucleus by a straight line that is fitted to the measured shifts of 5 sites. So few sites, none of them in an alloy, make the known error itself unsure, and three of them are complex ions, which we calculated in salts of our own choice.", "The values leave out spin–orbit coupling.", "The remaining notes are on the crystal's structure and ground state.", "In an intermetallic compound, boride, carbide or silicide of a transition metal, the gap in r²SCAN can be too wide as well as too narrow."], "structure": {"cell": {"a": 6.285}, "sites": [["Mg", "4a", 0, 0, 0], ["Nb", "4c", 0.25, 0.25, 0.25], ["Os", "4b", 0.5, 0.5, 0.5], ["Al", "4d", 0.75, 0.75, 0.75]], "relaxed_in": "r²SCAN", "starting_structure": "a calculated one from the Open Quantum Materials Database"}, "values": {"sites": {"Os": {"isomer_shift_mm_per_s": -0.63, "quadrupole_coupling_mm_per_s": 0}}}, "ground_state": {"method": "r²SCAN", "program": "dft", "energy_above_hull_meV_per_atom": 6, "magnetic_order": "none"}, "notes_on_the_results": {"notes": ["By Löwdin's projections, Os's d orbitals hold 7.18 electrons. These counts move charge from anions to cations, so they compare only between sites with like neighbours, and to about 0.03 electron."]}, "run_times": {"this_property": ["r²SCAN single point with electric field gradients (4 atoms, 9×9×9 k-mesh, 800 eV cutoff): 10 s on 4 vCPUs (Intel Xeon).", "r²SCAN single point (4 atoms, 9×9×9 k-mesh): 7 s on 4 vCPUs (Intel Xeon).", "Together these used 68 vCPU-seconds."]}}